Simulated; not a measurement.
{"formula": "NiPdO3", "space_group": "R-3", "property": "magnetic ground state among collinear orders", "method": {"name": "r²SCAN+U (U = 2.4 eV on Ni)", "program": "dft", "known_error": "On oxides and halides with a U in our tests, it told rightly whether a magnet has a net moment or is an antiferromagnet in 158 of 184, missed measured ordered moments by 0.3 μB on average, and gave an order to 10 of 11 that really have none. Its competing phases and elements may have used one too. Put on one zero, their energies agreed within 0.13 meV per atom in nine of ten, but about one magnetic run in fifty ended in another state."}, "notes": ["The moments are spins alone, and a site's is that within a sphere whose radius is about 0.4 of its atom's shortest bond.", "In our tests on oxides of divalent Mn or Ni, the gap in r²SCAN with a U was mostly too narrow, by up to 1.8 eV."], "caution": "Some of these results are doubtful; see the notes after them.", "structure": {"cell": {"a": 5.096, "c": 13.755}, "sites": [["Ni", "6c", 0, 0, 0.1434], ["Pd", "6c", 0, 0, 0.3429], ["O", "18f", 0.0071, 0.3076, 0.2507]], "relaxed_in": "r²SCAN+U (U = 2.4 eV on Ni)", "starting_structure": "a guess, made by putting other elements into another crystal's structure, and relaxing or resizing it with learned potentials"}, "values": {"magnetic_order": "antiferromagnetic", "kind_of_order_is_decided_in_this_method": true, "net_moment_μB_per_formula_unit": 0.0, "site_moments_μB": {"Ni": [1.65, -1.65]}, "list_of_orders": [{"order": "the ground state's order (spins opposed in all of the Ni–Ni pairs at 3.01 Å and all at 3.94 Å)", "energy_meV_per_magnetic_atom": -5.3}, {"order": "spins opposed in none of the Ni–Ni pairs at 3.01 Å and all at 3.94 Å", "energy_meV_per_magnetic_atom": -4.6}, {"order": "spins opposed in 2/3 of the Ni–Ni pairs at 3.01 Å and all at 3.94 Å", "energy_meV_per_magnetic_atom": -4.4}, {"order": "spins opposed in 1/3 of the Ni–Ni pairs at 3.01 Å and none at 3.94 Å", "energy_meV_per_magnetic_atom": -2.4}, {"order": "parallel spins", "energy_meV_per_magnetic_atom": 0}]}, "ground_state": {"method": "r²SCAN+U", "program": "dft", "energy_above_hull_meV_per_atom": 0}, "notes_on_the_results": {"notes": ["By their coarse meshes of k-points, the list's energies can be several meV off.", "Spins are opposed in all of the Ni–Ni pairs at 3.01 Å and in all at 3.94 Å. The spins form alternating (012) layers, 1.6 to 2.1 Å apart.", "This is the lowest state found from nine collinear starts. The list's distances and energies, per Ni, are from rougher runs with fewer k-points, on the structure relaxed from parallel spins. With the full k-points, and relaxed only where that promised a gain, this state lies 5.3 meV per Ni below parallel spins. Relaxing this order promised next to no gain, so its structure is the one to which the parallel start relaxed. The list leaves out further states, from −1.8 up."]}}